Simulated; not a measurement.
{"material": "Si₀.₇₅Ge₀.₂₅/Si₀.₃₁₂₅Ge₀.₆₈₇₅ on Si(001)", "family": "junctions of silicon, germanium and tin", "design": {"substrate": "Si", "face": "001", "first": "Si0.75Ge0.25", "second": "Si0.3125Ge0.6875"}, "junction": "Si₀.₇₅Ge₀.₂₅/Si₀.₃₁₂₅Ge₀.₆₈₇₅ on Si(001)", "substrate": "Si", "face": "001", "method": "VASP. Each layer is strained to the substrate's lattice and relaxed in r²SCAN+rVV10. Its band edges are HSE06's, plus the shift that spin–orbit coupling gives the valence edge in r²SCAN. A superlattice of the two, relaxed in r²SCAN, lines them up. An alloy's conduction edge is the centre of its lowest unfolded valley. Its valence edge comes from the centre of its cell's three top levels, split again by the standard three-band formula, with its parents' calculated splitting under this strain and the cell's own strength of spin–orbit coupling.", "check_against_measurements": {"summary": "Against 19 measured junctions on (001), the barrier for holes missed by 0.10 eV on average, which passed narrowly. Most were measured by only one laboratory each, 17 have pure silicon as one side, and only three differ in tin, by up to 10%. The four barriers for electrons all join silicon to alloys with at most 35% germanium, so those in germanium-rich or tin alloys are unchecked, as are junctions of germanium with its tin alloys, the (110) face and the gaps.", "properties": {"barrier for holes": {"bar": "met", "least_change_taken_as_resolved": "0.2 eV"}, "barrier for electrons": {"bar": "missed, with only four measured junctions against the six needed, though those were 0.05 eV off on average", "least_change_taken_as_resolved": "0.2 eV"}}}, "limits": "The atoms are at rest and the interfaces abrupt. Each layer is taken as coherent and uniform, whether or not it could be grown so. This method's gaps are mostly too small, by up to about 0.3 eV in cubic III–V compounds, 0.5 in cubic II–VI ones and 0.9 in ZnO, so it can close a narrow gap that is really open. Against the centre of the top levels in cells of 256 atoms, in r²SCAN without spin–orbit coupling, an alloy's valence edge was mostly within 0.04 eV, but up to 0.12 too low in alloys of very unlike anions, whose highest, partly localised level lay up to 0.18 above it. The small cell also mixes the valleys, so the conduction edge can lie 0.3 eV above the cell's lowest level, and is then uncertain by about 0.1.", "definition": "A barrier is the step in energy that a carrier meets in passing from the first layer into the second, as the mean of the superlattice's two interfaces. For electrons it is the second layer's conduction edge less the first's, and for holes the first layer's valence edge less the second's.", "barriers_eV": {"HSE06": {"electrons": 0.169, "holes": -0.419}, "HSE06 with spin–orbit coupling": {"electrons": 0.169, "holes": -0.453}}, "alignment_as_calculated": "of type II, with electrons in the first layer and holes in the second, whose edges lie 0.48 eV apart, though its smaller barrier is near enough to zero for the method's error to change the type", "first_layer": {"material": "Si0.75Ge0.25", "cell": "one special quasirandom structure of 32 atoms", "unstrained_a_by_Vegards_law_A": 5.486, "mean_strain_in_plane_percent": -0.98, "strain_along_growth_axis_percent": 0.56, "mean_tensile_stress_in_plane_GPa": -1.6, "mean_bond_lengths_A": {"Ge–Ge": 2.42, "Si–Ge": 2.38, "Si–Si": 2.348}, "band_gap_eV": {"HSE06": 0.975, "HSE06 with spin–orbit coupling": 0.935}, "HSE06_valleys_above_conduction_edge_eV": {"Δ": [0.0, 0.0, 0.12], "X": [0.1, 0.12, 0.21], "L": [0.86, 0.87, 0.86, 0.87], "Γ": [2.13]}, "splitting_of_top_two_valence_bands_from_its_parents_under_this_strain_eV": 0.054, "small_cells_own_highest_level_above_the_valence_edge_eV": -0.001, "structure_before_relaxing": {"cell_A": [[7.682, 0.0, 0.0], [0.0, 7.682, 0.0], [0.0, 0.0, 11.074]], "symbols": ["Si", "Si", "Si", "Ge", "Ge", "Si", "Si", "Si", "Si", "Si", "Si", "Si", "Ge", "Si", "Ge", "Si", "Si", "Si", "Si", "Si", "Ge", "Si", "Si", "Si", "Si", "Ge", "Ge", "Si", "Si", "Ge", "Si", "Si"], "positions_A": [[0.0, 0.0, 0.692], [1.92, 0.0, 2.076], [1.92, 1.92, 3.461], [0.0, 1.92, 4.845], [0.0, 0.0, 6.229], [1.92, 0.0, 7.614], [1.92, 1.92, 8.998], [0.0, 1.92, 10.382], [0.0, 3.841, 0.692], [1.92, 3.841, 2.076], [1.92, 5.762, 3.461], [0.0, 5.762, 4.845], [0.0, 3.841, 6.229], [1.92, 3.841, 7.614], [1.92, 5.762, 8.998], [0.0, 5.762, 10.382], [3.841, 0.0, 0.692], [5.762, 0.0, 2.076], [5.762, 1.92, 3.461], [3.841, 1.92, 4.845], [3.841, 0.0, 6.229], [5.762, 0.0, 7.614], [5.762, 1.92, 8.998], [3.841, 1.92, 10.382], [3.841, 3.841, 0.692], [5.762, 3.841, 2.076], [5.762, 5.762, 3.461], [3.841, 5.762, 4.845], [3.841, 3.841, 6.229], [5.762, 3.841, 7.614], [5.762, 5.762, 8.998], [3.841, 5.762, 10.382]]}, "structure_after_relaxing": {"cell_A": [[7.682, 0.0, 0.0], [0.0, 7.682, 0.0], [0.0, 0.0, 11.033]], "symbols": ["Si", "Si", "Si", "Ge", "Ge", "Si", "Si", "Si", "Si", "Si", "Si", "Si", "Ge", "Si", "Ge", "Si", "Si", "Si", "Si", "Si", "Ge", "Si", "Si", "Si", "Si", "Ge", "Ge", "Si", "Si", "Ge", "Si", "Si"], "positions_A": [[0.004, 0.008, 0.696], [1.928, -0.003, 2.059], [1.948, 1.92, 3.406], [0.002, 1.912, 4.779], [0.003, -0.018, 6.235], [1.925, 0.024, 7.614], [1.925, 1.92, 8.973], [0.011, 1.918, 10.343], [0.024, 3.835, 0.669], [1.924, 3.845, 2.053], [1.925, 5.763, 3.429], [0.031, 5.769, 4.81], [0.024, 3.858, 6.206], [1.948, 3.817, 7.593], [1.928, 5.762, 8.978], [-0.015, 5.765, 10.369], [3.837, 0.003, 0.69], [5.754, 0.023, 2.045], [5.732, 1.9, 3.431], [3.836, 1.936, 4.802], [3.838, 0.006, 6.212], [5.757, -0.003, 7.631], [5.759, 1.901, 8.999], [3.832, 1.914, 10.348], [3.818, 3.839, 0.665], [5.759, 3.816, 2.037], [5.758, 5.783, 3.456], [3.81, 5.745, 4.829], [3.817, 3.833, 6.185], [5.732, 3.844, 7.61], [5.755, 5.782, 9.005], [3.857, 5.769, 10.373]]}}, "second_layer": {"material": "Si0.3125Ge0.6875", "cell": "one special quasirandom structure of 32 atoms", "unstrained_a_by_Vegards_law_A": 5.582, "mean_strain_in_plane_percent": -2.69, "strain_along_growth_axis_percent": 1.75, "mean_tensile_stress_in_plane_GPa": -4.4, "mean_bond_lengths_A": {"Ge–Ge": 2.413, "Si–Ge": 2.374, "Si–Si": 2.338}, "band_gap_eV": {"HSE06": 0.724, "HSE06 with spin–orbit coupling": 0.651}, "HSE06_valleys_above_conduction_edge_eV": {"Δ": [0.0, 0.0, 0.39], "X": [0.15, 0.15, 0.49], "L": [0.43, 0.44, 0.44, 0.44], "Γ": [1.39]}, "splitting_of_top_two_valence_bands_from_its_parents_under_this_strain_eV": 0.117, "small_cells_own_highest_level_above_the_valence_edge_eV": 0.0, "structure_before_relaxing": {"cell_A": [[7.682, 0.0, 0.0], [0.0, 7.682, 0.0], [0.0, 0.0, 11.454]], "symbols": ["Si", "Si", "Ge", "Ge", "Si", "Ge", "Si", "Si", "Si", "Ge", "Ge", "Ge", "Ge", "Ge", "Si", "Ge", "Ge", "Ge", "Ge", "Si", "Ge", "Ge", "Ge", "Ge", "Ge", "Ge", "Ge", "Ge", "Ge", "Ge", "Si", "Si"], "positions_A": [[0.0, 0.0, 0.716], [1.92, 0.0, 2.148], [1.92, 1.92, 3.579], [0.0, 1.92, 5.011], [0.0, 0.0, 6.443], [1.92, 0.0, 7.874], [1.92, 1.92, 9.306], [0.0, 1.92, 10.738], [0.0, 3.841, 0.716], [1.92, 3.841, 2.148], [1.92, 5.762, 3.579], [0.0, 5.762, 5.011], [0.0, 3.841, 6.443], [1.92, 3.841, 7.874], [1.92, 5.762, 9.306], [0.0, 5.762, 10.738], [3.841, 0.0, 0.716], [5.762, 0.0, 2.148], [5.762, 1.92, 3.579], [3.841, 1.92, 5.011], [3.841, 0.0, 6.443], [5.762, 0.0, 7.874], [5.762, 1.92, 9.306], [3.841, 1.92, 10.738], [3.841, 3.841, 0.716], [5.762, 3.841, 2.148], [5.762, 5.762, 3.579], [3.841, 5.762, 5.011], [3.841, 3.841, 6.443], [5.762, 3.841, 7.874], [5.762, 5.762, 9.306], [3.841, 5.762, 10.738]]}, "structure_after_relaxing": {"cell_A": [[7.682, 0.0, 0.0], [0.0, 7.682, 0.0], [0.0, 0.0, 11.359]], "symbols": ["Si", "Si", "Ge", "Ge", "Si", "Ge", "Si", "Si", "Si", "Ge", "Ge", "Ge", "Ge", "Ge", "Si", "Ge", "Ge", "Ge", "Ge", "Si", "Ge", "Ge", "Ge", "Ge", "Ge", "Ge", "Ge", "Ge", "Ge", "Ge", "Si", "Si"], "positions_A": [[0.028, 0.023, 0.7], [1.899, 0.002, 2.099], [1.939, 1.891, 3.539], [0.004, 1.891, 4.998], [0.005, -0.007, 6.413], [1.894, 0.003, 7.843], [1.886, 1.915, 9.255], [0.03, 1.915, 10.676], [0.006, 3.817, 0.677], [1.895, 3.84, 2.102], [1.905, 5.791, 3.514], [0.01, 5.792, 4.992], [0.007, 3.849, 6.408], [1.92, 3.838, 7.867], [1.936, 5.767, 9.25], [0.004, 5.765, 10.655], [3.811, -0.029, 0.696], [5.784, 0.005, 2.093], [5.742, 1.917, 3.561], [3.835, 1.916, 4.964], [3.835, 0.026, 6.39], [5.787, -0.023, 7.817], [5.8, 1.912, 9.261], [3.813, 1.912, 10.627], [3.839, 3.872, 0.669], [5.79, 3.835, 2.096], [5.777, 5.764, 3.538], [3.832, 5.764, 4.958], [3.83, 3.813, 6.386], [5.759, 3.864, 7.843], [5.745, 5.772, 9.254], [3.837, 5.773, 10.607]]}}, "superlattice_before_relaxing": {"cell_A": [[7.682, 0.0, 0.0], [0.0, 7.682, 0.0], [0.0, 0.0, 33.588]], "symbols": ["Si", "Si", "Si", "Ge", "Ge", "Si", "Si", "Si", "Si", "Si", "Si", "Si", "Ge", "Si", "Ge", "Si", "Si", "Si", "Si", "Si", "Ge", "Si", "Si", "Si", "Si", "Ge", "Ge", "Si", "Si", "Ge", "Si", "Si", "Si", "Si", "Si", "Ge", "Si", "Si", "Si", "Si", "Si", "Si", "Si", "Si", "Si", "Ge", "Ge", "Si", "Si", "Si", "Ge", "Ge", "Si", "Ge", "Si", "Si", "Si", "Ge", "Ge", "Ge", "Ge", "Ge", "Si", "Ge", "Ge", "Ge", "Ge", "Si", "Ge", "Ge", "Ge", "Ge", "Ge", "Ge", "Ge", "Ge", "Ge", "Ge", "Si", "Si", "Si", "Si", "Ge", "Ge", "Si", "Ge", "Ge", "Ge", "Ge", "Ge", "Ge", "Si", "Ge", "Ge", "Ge", "Ge"], "positions_A": [[0.004, 0.008, 0.696], [1.928, 7.679, 2.059], [1.948, 1.92, 3.406], [0.002, 1.912, 4.779], [0.003, 7.664, 6.235], [1.925, 0.024, 7.614], [1.925, 1.92, 8.973], [0.011, 1.918, 10.343], [0.024, 3.835, 0.669], [1.924, 3.845, 2.053], [1.925, 5.763, 3.429], [0.031, 5.769, 4.81], [0.024, 3.858, 6.206], [1.948, 3.817, 7.593], [1.928, 5.762, 8.978], [7.667, 5.765, 10.369], [3.837, 0.003, 0.69], [5.754, 0.023, 2.045], [5.732, 1.9, 3.431], [3.836, 1.936, 4.802], [3.838, 0.006, 6.212], [5.757, 7.679, 7.631], [5.759, 1.901, 8.999], [3.832, 1.914, 10.348], [3.818, 3.839, 0.665], [5.759, 3.816, 2.037], [5.758, 5.783, 3.456], [3.81, 5.745, 4.829], [3.817, 3.833, 6.185], [5.732, 3.844, 7.61], [5.755, 5.782, 9.005], [3.857, 5.769, 10.373], [0.004, 0.008, 11.729], [1.928, 7.679, 13.092], [1.948, 1.92, 14.44], [0.002, 1.912, 15.812], [0.024, 3.835, 11.703], [1.924, 3.845, 13.086], [1.925, 5.763, 14.462], [0.031, 5.769, 15.843], [3.837, 0.003, 11.723], [5.754, 0.023, 13.078], [5.732, 1.9, 14.464], [3.836, 1.936, 15.835], [3.818, 3.839, 11.698], [5.759, 3.816, 13.07], [5.758, 5.783, 14.489], [3.81, 5.745, 15.862], [0.028, 0.023, 17.25], [1.899, 0.002, 18.649], [1.939, 1.891, 20.088], [0.004, 1.891, 21.548], [0.005, 7.675, 22.963], [1.894, 0.003, 24.392], [1.886, 1.915, 25.804], [0.03, 1.915, 27.226], [0.006, 3.817, 17.227], [1.895, 3.84, 18.651], [1.905, 5.791, 20.063], [0.01, 5.792, 21.541], [0.007, 3.849, 22.958], [1.92, 3.838, 24.417], [1.936, 5.767, 25.799], [0.004, 5.765, 27.205], [3.811, 7.653, 17.245], [5.784, 0.005, 18.642], [5.742, 1.917, 20.111], [3.835, 1.916, 21.513], [3.835, 0.026, 22.939], [5.787, 7.659, 24.367], [5.8, 1.912, 25.811], [3.813, 1.912, 27.177], [3.839, 3.872, 17.219], [5.79, 3.835, 18.645], [5.777, 5.764, 20.088], [3.832, 5.764, 21.508], [3.83, 3.813, 22.936], [5.759, 3.864, 24.393], [5.745, 5.772, 25.804], [3.837, 5.773, 27.156], [0.028, 0.023, 28.609], [1.899, 0.002, 30.008], [1.939, 1.891, 31.448], [0.004, 1.891, 32.907], [0.006, 3.817, 28.586], [1.895, 3.84, 30.011], [1.905, 5.791, 31.422], [0.01, 5.792, 32.901], [3.811, 7.653, 28.605], [5.784, 0.005, 30.001], [5.742, 1.917, 31.47], [3.835, 1.916, 32.873], [3.839, 3.872, 28.578], [5.79, 3.835, 30.004], [5.777, 5.764, 31.447], [3.832, 5.764, 32.867]]}, "superlattice_after_relaxing": {"cell_A": [[7.682, 0.0, 0.0], [0.0, 7.682, 0.0], [0.0, 0.0, 33.588]], "symbols": ["Si", "Si", "Si", "Ge", "Ge", "Si", "Si", "Si", "Si", "Si", "Si", "Si", "Ge", "Si", "Ge", "Si", "Si", "Si", "Si", "Si", "Ge", "Si", "Si", "Si", "Si", "Ge", "Ge", "Si", "Si", "Ge", "Si", "Si", "Si", "Si", "Si", "Ge", "Si", "Si", "Si", "Si", "Si", "Si", "Si", "Si", "Si", "Ge", "Ge", "Si", "Si", "Si", "Ge", "Ge", "Si", "Ge", "Si", "Si", "Si", "Ge", "Ge", "Ge", "Ge", "Ge", "Si", "Ge", "Ge", "Ge", "Ge", "Si", "Ge", "Ge", "Ge", "Ge", "Ge", "Ge", "Ge", "Ge", "Ge", "Ge", "Si", "Si", "Si", "Si", "Ge", "Ge", "Si", "Ge", "Ge", "Ge", "Ge", "Ge", "Ge", "Si", "Ge", "Ge", "Ge", "Ge"], "positions_A": [[0.004, 0.008, 0.736], [1.94, 7.682, 2.067], [1.953, 1.919, 3.415], [0.001, 1.912, 4.778], [0.002, 7.663, 6.236], [1.925, 0.024, 7.618], [1.926, 1.921, 8.976], [0.011, 1.919, 10.341], [0.035, 3.835, 0.696], [1.933, 3.841, 2.064], [1.931, 5.763, 3.432], [0.031, 5.769, 4.807], [0.025, 3.859, 6.207], [1.949, 3.816, 7.595], [1.929, 5.761, 8.981], [7.666, 5.764, 10.367], [3.837, 0.021, 0.679], [5.741, 0.021, 2.051], [5.727, 1.902, 3.43], [3.838, 1.936, 4.809], [3.839, 0.006, 6.218], [5.757, 7.679, 7.636], [5.758, 1.901, 9.002], [3.832, 1.914, 10.352], [3.805, 3.821, 0.652], [5.749, 3.818, 2.029], [5.751, 5.78, 3.458], [3.809, 5.744, 4.836], [3.817, 3.833, 6.19], [5.731, 3.844, 7.614], [5.754, 5.782, 9.009], [3.858, 5.769, 10.379], [0.006, 0.008, 11.719], [1.92, 7.678, 13.089], [1.938, 1.922, 14.43], [0.01, 1.911, 15.838], [0.023, 3.835, 11.698], [1.919, 3.846, 13.08], [1.908, 5.761, 14.456], [0.035, 5.769, 15.877], [3.836, 0.005, 11.728], [5.763, 0.024, 13.07], [5.743, 1.89, 14.466], [3.83, 1.914, 15.804], [3.819, 3.838, 11.704], [5.764, 3.815, 13.077], [5.775, 5.793, 14.487], [3.808, 5.769, 15.823], [0.035, -0.011, 17.252], [1.902, 0.011, 18.645], [1.936, 1.891, 20.091], [0.002, 1.891, 21.547], [0.005, 7.674, 22.96], [1.894, 0.003, 24.392], [1.885, 1.915, 25.805], [0.031, 1.915, 27.228], [0.007, 3.85, 17.221], [1.894, 3.83, 18.645], [1.91, 5.791, 20.052], [0.01, 5.792, 21.532], [0.007, 3.85, 22.956], [1.92, 3.838, 24.417], [1.936, 5.767, 25.8], [0.003, 5.765, 27.205], [3.803, 7.685, 17.223], [5.78, 0.002, 18.629], [5.744, 1.915, 20.103], [3.837, 1.916, 21.51], [3.836, 0.027, 22.938], [5.788, 7.658, 24.367], [5.802, 1.912, 25.811], [3.813, 1.911, 27.177], [3.837, 3.837, 17.203], [5.79, 3.837, 18.637], [5.77, 5.766, 20.082], [3.83, 5.764, 21.507], [3.831, 3.812, 22.935], [5.759, 3.865, 24.393], [5.745, 5.771, 25.804], [3.838, 5.773, 27.154], [0.027, 0.022, 28.608], [1.897, -0.001, 30.003], [1.944, 1.889, 31.436], [0.014, 1.911, 32.899], [0.006, 3.817, 28.586], [1.896, 3.843, 30.01], [1.902, 5.794, 31.427], [0.008, 5.773, 32.919], [3.812, 7.65, 28.604], [5.785, 0.006, 30.006], [5.737, 1.921, 31.476], [3.825, 1.913, 32.882], [3.839, 3.874, 28.576], [5.789, 3.835, 30.004], [5.779, 5.762, 31.45], [3.833, 5.769, 32.873]]}, "run_times": ["r²SCAN+rVV10 relaxation of a strained layer in VASP, 2 runs (32 atoms): 1,002 to 1,117 s each on 16 vCPUs (AMD EPYC, Intel Xeon).", "r²SCAN and HSE06 levels of a strained layer in VASP, 2 runs (32 atoms): 1,385 to 1,889 s each on 16 vCPUs (AMD EPYC).", "r²SCAN levels of a strained layer, without and with spin–orbit coupling, in VASP, 2 runs (32 atoms): 451 to 859 s each on 16 vCPUs (AMD EPYC, Intel Xeon).", "r²SCAN relaxation of the superlattice in VASP (96 atoms): 333 s on 60 vCPUs (AMD EPYC)."]}